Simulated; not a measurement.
{"material": "amorphous Al₈₄Hf₁₆ oxide", "family": "amorphous high-κ oxides", "design": {"base": "Al", "second": "Hf", "second_percent": 16, "third": null, "third_percent": 0, "fourth": null, "fourth_percent": 0, "nitrogen": 0}, "nominal_atomic_percent": {"Al": 32.56, "Hf": 6.2, "O": 61.24}, "method": "One cell of this glass, which learned potentials quenched from the melt and DFT then relaxed. One cell's values scatter about the glass's. Springs kept the hot anions from pairing. So fast a quench leaves more disorder than a real glass has, and the composition may really crystallise or unmix. VASP then calculated the cells in r²SCAN+rVV10 at one k-point, without spin. A learned potential proposes how the ions follow a strain or a field, and directions in which it slides are pinned. That can leave one cell's modulus a fifth too high. The moduli are Voigt's averages, an upper bound. Neighbours are counted within 1.32 times the cation's usual distance to its three nearest anions, and their means are over the cations. The mean bond length averages each kind of bond's median. The formation energy is from the elements' crystals and molecules, with no correction. The electrons' responses are plain r²SCAN's. The spectrum is of independent electrons on a finer mesh, with the empty bands raised by HSE06's shift. Tauc's line is fitted where α is 30,000 to 200,000 per cm, and no gap is given where it ends well below the cells' lowest transitions. The index is at 633 nm, from ε∞ in a finite field, with that spectrum's dispersion.", "check_against_measurements": {"summary": "Against measurements on dense films and bulk glasses of oxides and oxynitrides, this method's mean error, and its root-mean-square error in a change, were: density 1% low and 5% (45 cases); Young's modulus 18% low and 21% (29 cases); index 1% high and 3% (34 cases); dielectric constant κ 3% low and 37% (76 cases); Tauc gap 13% low and 23% (31 cases, and 1 with no value). Over amorphous materials of all sorts, they were 1% high and 2% for 50 bond lengths, and 1% high and 13% for 53 coordination numbers. No formation energy or thermal conductivity was compared.", "properties": {"density": {"bar": "met", "least_change_taken_as_resolved": "12%"}, "Young's modulus": {"bar": "missed, with an error in a change of 21% (23% among films), against a bar of 11% and 64% for predicting no change", "least_change_taken_as_resolved": "26%"}, "refractive index": {"bar": "missed, with an error in a change of 4.1% among films, against a bar of 3.5% and 19% for predicting no change", "least_change_taken_as_resolved": "7%"}, "dielectric constant κ": {"bar": "missed, with an error in a change of 37% (45% among films), against a bar of 15% and 90% for predicting no change", "least_change_taken_as_resolved": "57%"}, "Tauc gap": {"bar": "missed, with an error in a change of 23%, against a bar of 9% and 39% for predicting no change", "least_change_taken_as_resolved": "26%"}, "mean bond length": {"bar": "missed, with an error in a change of 2.7% among films, against a bar of 2% and 22% for predicting no change", "least_change_taken_as_resolved": "4%"}, "mean coordination number": {"bar": "missed, with an error in a change of 13% (15% among films), against a bar of 10% and 69% for predicting no change", "least_change_taken_as_resolved": "17%"}}}, "atoms_in_the_cell": {"Al": 32, "Hf": 6, "O": 60}, "density_g_per_cm3": 4.626, "youngs_modulus_gpa": 177.474, "mean_coordination": 5.053, "mean_bond_length_angstrom": 1.878, "formation_energy_ev_per_atom": -3.312, "bulk_modulus_gpa": 116.417, "shear_modulus_gpa": 71.222, "failures": [], "structure_from_the_learned_potential": {"cubic_cell_side_angstrom": 10.142, "positions_angstrom": {"Al": [[0.865, 6.38, 5.935], [0.829, 5.128, 3.239], [6.892, 3.773, 4.727], [6.499, 1.796, 9.681], [8.693, 6.325, 2.179], [6.228, 0.564, 2.352], [3.042, 3.645, 0.197], [3.715, 0.84, 8.792], [5.266, 3.466, 1.866], [4.591, 3.028, 7.41], [2.419, 1.155, 6.065], [6.11, 5.611, 6.682], [3.902, 9.598, 4.107], [3.108, 1.964, 3.175], [2.211, 8.553, 6.871], [3.813, 4.597, 5.113], [7.041, 9.754, 4.966], [1.354, 9.949, 3.017], [8.864, 6.649, 8.136], [0.185, 1.335, 7.626], [7.556, 1.476, 7.19], [1.129, 1.308, 0.696], [1.432, 3.716, 5.482], [3.156, 7.304, 2.1], [2.091, 9.125, 9.767], [5.839, 6.127, 3.583], [6.273, 7.658, 1.29], [8.864, 4.035, 7.033], [3.118, 5.486, 8.0], [4.941, 7.867, 5.698], [9.932, 9.49, 5.602], [8.405, 6.908, 4.861]], "Hf": [[6.33, 5.293, 9.643], [6.343, 9.012, 8.469], [9.28, 2.05, 3.286], [9.46, 3.6, 0.052], [0.965, 6.469, 0.329], [9.248, 9.314, 10.137]], "O": [[10.11, 0.234, 4.054], [7.435, 3.604, 10.041], [5.313, 0.364, 9.345], [5.597, 8.85, 4.384], [6.12, 1.99, 1.303], [7.168, 5.562, 5.196], [1.311, 3.021, 0.147], [3.12, 9.212, 8.311], [7.902, 2.944, 6.002], [1.984, 5.389, 4.754], [0.987, 8.124, 5.499], [9.872, 4.986, 1.594], [3.849, 1.403, 7.009], [6.865, 9.308, 1.428], [3.063, 3.084, 4.568], [8.162, 8.106, 8.814], [1.179, 2.306, 6.48], [2.199, 6.757, 7.213], [9.513, 7.55, 1.199], [3.862, 2.712, 9.07], [5.42, 3.911, 5.92], [9.044, 0.598, 6.647], [6.256, 2.468, 8.018], [9.37, 1.939, 1.3], [0.614, 8.165, 9.204], [2.654, 7.726, 0.501], [9.671, 6.232, 3.802], [7.347, 6.996, 3.246], [9.759, 5.516, 9.168], [3.09, 4.2, 6.778], [0.663, 9.698, 1.321], [7.366, 0.819, 3.713], [1.267, 10.106, 6.801], [7.298, 6.155, 1.021], [2.574, 0.616, 4.427], [4.678, 6.245, 5.025], [2.684, 0.595, 0.089], [6.538, 0.057, 6.626], [0.301, 0.636, 9.266], [9.297, 2.796, 8.227], [4.888, 4.57, 0.556], [5.519, 4.366, 3.399], [2.738, 8.722, 3.044], [8.378, 8.663, 5.084], [0.206, 4.693, 6.375], [7.734, 0.525, 9.109], [7.589, 5.289, 7.787], [4.598, 0.777, 3.084], [9.281, 6.833, 6.491], [7.902, 3.43, 3.355], [1.982, 5.984, 2.162], [4.934, 5.315, 8.045], [1.584, 1.49, 2.421], [3.561, 8.838, 5.753], [3.554, 3.062, 1.857], [0.476, 3.479, 3.908], [6.04, 7.472, 6.953], [5.738, 7.476, 9.721], [4.897, 7.029, 2.317], [2.466, 5.204, 9.583]]}}, "structure_relaxed_by_dft": {"cubic_cell_side_angstrom": 10.128, "positions_angstrom": {"Al": [[0.863, 6.368, 5.92], [0.838, 5.113, 3.228], [6.888, 3.772, 4.716], [6.498, 1.811, 9.672], [8.688, 6.302, 2.172], [6.232, 0.573, 2.342], [3.033, 3.641, 0.196], [3.709, 0.841, 8.786], [5.253, 3.472, 1.863], [4.588, 3.019, 7.396], [2.418, 1.138, 6.055], [6.097, 5.612, 6.668], [3.901, 9.586, 4.095], [3.093, 1.961, 3.168], [2.202, 8.535, 6.867], [3.819, 4.586, 5.098], [7.029, 9.752, 4.968], [1.349, 9.924, 3.012], [8.858, 6.648, 8.132], [0.185, 1.326, 7.619], [7.545, 1.48, 7.185], [1.115, 1.306, 0.696], [1.447, 3.709, 5.485], [3.165, 7.29, 2.087], [2.066, 9.12, 9.755], [5.837, 6.124, 3.598], [6.309, 7.637, 1.321], [8.856, 4.032, 7.027], [3.107, 5.474, 7.985], [4.933, 7.871, 5.708], [9.914, 9.474, 5.598], [8.397, 6.906, 4.847]], "Hf": [[6.313, 5.291, 9.618], [6.328, 9.001, 8.478], [9.272, 2.045, 3.285], [9.445, 3.593, 0.047], [0.969, 6.459, 0.322], [9.215, 9.303, 0.02]], "O": [[10.093, 0.236, 4.053], [7.419, 3.587, 10.02], [5.307, 0.374, 9.346], [5.591, 8.842, 4.382], [6.111, 1.999, 1.305], [7.147, 5.573, 5.169], [1.303, 3.016, 0.142], [3.115, 9.198, 8.304], [7.899, 2.943, 5.984], [1.986, 5.38, 4.744], [0.982, 8.109, 5.481], [9.88, 4.975, 1.589], [3.842, 1.397, 7.0], [6.893, 9.305, 1.42], [3.062, 3.073, 4.563], [8.152, 8.098, 8.811], [1.184, 2.296, 6.479], [2.189, 6.745, 7.201], [9.494, 7.535, 1.197], [3.855, 2.712, 9.053], [5.419, 3.907, 5.913], [9.027, 0.596, 6.634], [6.247, 2.47, 8.003], [9.351, 1.919, 1.293], [0.605, 8.14, 9.182], [2.644, 7.722, 0.498], [9.659, 6.217, 3.79], [7.336, 7.002, 3.216], [9.737, 5.497, 9.155], [3.086, 4.193, 6.761], [0.67, 9.672, 1.315], [7.355, 0.834, 3.717], [1.258, 10.083, 6.791], [7.308, 6.119, 1.009], [2.566, 0.612, 4.413], [4.678, 6.24, 5.049], [2.673, 0.601, 0.091], [6.521, 0.061, 6.624], [0.304, 0.621, 9.253], [9.275, 2.78, 8.212], [4.871, 4.567, 0.547], [5.496, 4.367, 3.401], [2.742, 8.71, 3.031], [8.36, 8.654, 5.075], [0.216, 4.682, 6.373], [7.724, 0.529, 9.103], [7.578, 5.279, 7.765], [4.596, 0.779, 3.073], [9.264, 6.816, 6.476], [7.896, 3.442, 3.336], [1.993, 5.97, 2.158], [4.918, 5.327, 8.028], [1.564, 1.49, 2.422], [3.55, 8.838, 5.747], [3.539, 3.058, 1.853], [0.476, 3.473, 3.912], [6.039, 7.471, 6.957], [5.745, 7.466, 9.735], [4.902, 7.017, 2.323], [2.452, 5.19, 9.565]]}}, "run_times": ["melt and quench on the learned potential PET-MAD-S 1.6, 6 runs (98 atoms): 6,262 to 6,915 s each on 4 vCPUs (AMD EPYC).", "r²SCAN+rVV10 relaxation in VASP, 6 runs (98 atoms): 182 to 388 s each on 16 vCPUs (AMD EPYC, Intel Xeon).", "r²SCAN response to a field in VASP, 4 runs (98 atoms): 482 to 893 s each on 16 vCPUs (AMD EPYC).", "r²SCAN+rVV10 force constants in VASP, 4 runs (98 atoms): 388 to 671 s each on 16 vCPUs (AMD EPYC, Intel Xeon).", "r²SCAN+rVV10 elastic constants in VASP, 6 runs (98 atoms): 420 to 745 s each on 16 vCPUs (AMD EPYC, Intel Xeon).", "HSE06 levels in VASP, 4 runs (98 atoms): 98 to 168 s each on 16 vCPUs (AMD EPYC, Intel Xeon).", "r²SCAN optical spectrum in VASP, 4 runs (98 atoms): 250 to 460 s each on 16 vCPUs (AMD EPYC)."]}